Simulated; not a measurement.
{"formula": "Ti5CN4", "space_group": "Immm", "property": "electron–phonon coupling and superconductivity", "method": {"name": "Harmonic phonons and their coupling to the electrons by linear response in r²SCAN, without spin–orbit coupling, and then the isotropic Eliashberg equations, with an assumed μ* of 0.13, the conventional value (arXiv:cond-mat/9604124), which we take at the phonons' root mean square energy", "program": "dft", "known_error": "In our tests on 39 superconductors it gave 0.3 to 5.5 times the measured transition temperature, and typically 1.3 times, on 20 its λ was typically 1.5 times the value inferred from experiment, and a few metals that hardly superconduct, or don't, got transitions of up to 12 K."}, "notes": ["The mesh of phonons stands for a supercell 12 Å wide. The electrons' smearing of 0.4 eV, with which the phonons were calculated, can hide a weak charge-density wave. For the sums over the Fermi surface, the phonons and their coupling were interpolated onto a much denser mesh.", "Our own script gets the gap at 0 K, which is Δ and not 2Δ, from the isotropic transition by Mitrović's fit, the coherence length from that gap, and the penetration depth from λ and the plasma energy, as means over directions for a crystal without defects."], "structure": {"cell": {"a": 3.005, "b": 4.25, "c": 15.032}, "sites": [["Ti", "2a", 0, 0, 0], ["Ti", "4i", 0, 0, 0.1999], ["Ti", "4i", 0, 0, 0.4009], ["C", "2d", 0.5, 0, 0.5], ["N", "4j", 0.5, 0, 0.1008], ["N", "4j", 0.5, 0, 0.2987]], "relaxed_in": "r²SCAN", "starting_structure": "a calculated one from the Alexandria database"}, "values": {"electron_phonon_coupling_lambda": 0.65, "lambda_by_the_element_that_moves": {"Ti": 0.47, "C": 0.03, "N": 0.15}, "three_lowest_branches_share_of_lambda_percent": 26, "most_strongly_coupled_share_of_the_zone_that_gives_half_of_lambda_percent": 40, "superconducting_temperature_K": 7.8, "superconducting_temperature_at_other_mu_star_K": {"0.10": 11, "0.16": 5.2}, "superconducting_temperature_anisotropic_K": 8.1, "superconducting_temperature_by_mcmillans_formula_K": 8.6, "superconducting_temperature_by_allen_and_dynes_formula_K": 8.9, "superconducting_gap_meV": 1.2, "gap_spread_percent": 42, "london_penetration_depth_nm": 38, "coherence_length_nm": 70, "sommerfeld_coefficient_with_phonon_enhancement_mJ_per_K2_per_mol_of_formula_units": 15, "states_of_both_spins_at_fermi_level_per_eV_per_atom": 0.38, "plasma_energy_eV": 6.7, "root_mean_square_fermi_speed_1e6_m_per_s": 0.66, "coupling_weighted_logarithmic_mean_phonon_energy_meV": 35, "coupling_weighted_root_mean_square_phonon_energy_meV": 44, "lambda_times_mean_square_phonon_energy_meV2": 1300, "phonon_energy_below_which_half_of_lambda_lies_meV": 33, "highest_phonon_energy_meV": 85}, "ground_state": {"method": "r²SCAN", "program": "dft", "energy_above_hull_meV_per_atom": 7, "magnetic_order": "none"}, "notes_on_the_results": {"notes": ["The anisotropic transition temperature is from equations that let the gap vary over the Fermi surface, and follow the density of states away from the Fermi level. At a quarter of that temperature, the middle 90% of the states at the Fermi level have gaps of 0.96 to 1.47 meV, a spread of 42% of their mean.", "With an eighth of the points on the mesh for the Fermi surface, λ comes out within 1%, and the transition within 0.1 K. The full mesh's density of states is within 3% of the converged one. The phonons' own mesh wasn't refined. The phonons were calculated directly at none of the wavevectors that would double the primitive cell, so an instability there could be missed."]}, "run_times": {"this_property": ["r²SCAN single point, 2 runs (10 atoms): 4 s (96 k-points) and 27 s (960 k-points) on 4 vCPUs.", "r²SCAN relaxation (10 atoms, 400 k-points, 5 steps): 9 s on 16 vCPUs (Intel Xeon).", "r²SCAN DFPT electron–phonon coupling with its ground state, Boltzmann resistivity and Eliashberg equations (10 atoms, 405 k-points, 15-point q-mesh, 7,680-point fine k- and q-mesh): 45 min on 60 vCPUs (AMD EPYC).", "Together these used 45 vCPU-hours."]}}